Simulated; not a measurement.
{"series": "Capture at the (+3/+2) level of As_Si in 4H-SiC, alone and with a neighbouring defect", "what_changes": "the neighbour", "about": "These values are gathered from the members' own records, and the series may have further members that aren't given here. A pair of members is compared in the methods that have both. The methods disagree on it if two put it in opposite orders, each by more than any stated margin, and it's otherwise too close to tell if one is within that margin. Signs are counted likewise. A percentage is null where the mean size is within the margin. Agreement between methods doesn't show that they're right.", "quantities": [{"quantity": "the level above the valence band, in eV", "methods_and_checks": ["DFT, in supercells of 120 to 224 sites, with the screened hybrid HSE06, r²SCAN with 1/ε∞ of exact exchange (DD-r²SCAN), the middle-range hybrid HISS and plain r²SCAN. Each has its own band edges and its own curves, along the line between the two charges' minima. A small v is a vacancy. HSE06's levels passed their lab check, missing 55 measured ones, mostly in Si, Ge and GaN, by 0.13 eV on average (10% of the gap), while HISS's and r²SCAN's failed it. HSE06's differences within a host missed by 0.14 eV, nearly their own mean size, its only three in oxides were about 0.4 eV too shallow, and no gate oxide or silicon nitride was checked."], "members": [{"member": "As_Si–v_C", "note": "It lies on the hexagonal site of Si and the quasi-cubic site of C. Its own record has further notes.", "HSE06": 0.76, "DD-r²SCAN": 0.84, "HISS": 1.11, "r²SCAN": 0.31}, {"member": "As_Si–O_C", "note": "It lies on the hexagonal site of C and the quasi-cubic site of Si. Its own record has further notes. It's outside the gap in r²SCAN.", "HSE06": 0.1, "HISS": 0.27, "r²SCAN": -0.28}, {"member": "As_Si–S_C", "note": "It lies on the hexagonal site of C and the hexagonal site of Si. Its own record has further notes.", "HSE06": 1.36, "DD-r²SCAN": 1.44, "HISS": 1.66, "r²SCAN": 0.93}, {"member": "As_Si–Cl_C", "note": "It lies on the hexagonal site of Si and the quasi-cubic site of C. Its own record has further notes.", "HSE06": 0.86, "DD-r²SCAN": 1.03, "HISS": 1.19, "r²SCAN": 0.5}]}, {"quantity": "the mean of the two charges' relaxation energies, in eV", "methods_and_checks": ["DFT, in supercells of 120 to 224 sites, with the screened hybrid HSE06, r²SCAN with 1/ε∞ of exact exchange (DD-r²SCAN), the middle-range hybrid HISS and plain r²SCAN. Each has its own band edges and its own curves, along the line between the two charges' minima. A small v is a vacancy. These missed their lab check: 20 in HSE06, mostly in GaN, were too large by 0.17 eV on average (53% of their mean), as an offset and not a factor, though changes within a host were good to 28%."], "members": [{"member": "As_Si–v_C", "note": "It lies on the hexagonal site of Si and the quasi-cubic site of C. Its own record has further notes.", "HSE06": 0.52, "DD-r²SCAN": 0.53, "HISS": 0.58, "r²SCAN": 0.47}, {"member": "As_Si–O_C", "note": "It lies on the hexagonal site of C and the quasi-cubic site of Si. Its own record has further notes.", "HSE06": 0.72, "HISS": 0.82, "r²SCAN": 0.58}, {"member": "As_Si–S_C", "note": "It lies on the hexagonal site of C and the hexagonal site of Si. Its own record has further notes.", "HSE06": 0.77, "DD-r²SCAN": 0.81, "HISS": 0.86, "r²SCAN": 0.73}, {"member": "As_Si–Cl_C", "note": "It lies on the hexagonal site of Si and the quasi-cubic site of C. Its own record has further notes.", "HSE06": 0.52, "DD-r²SCAN": 0.55, "HISS": 0.58, "r²SCAN": 0.51}]}, {"quantity": "the classical barrier to capturing an electron, in eV, where the level is in the gap and the curves give one under 2.5", "methods_and_checks": ["DFT, in supercells of 120 to 224 sites, with the screened hybrid HSE06, r²SCAN with 1/ε∞ of exact exchange (DD-r²SCAN), the middle-range hybrid HISS and plain r²SCAN. Each has its own band edges and its own curves, along the line between the two charges' minima. A small v is a vacancy. These missed their lab check: half of 16 in HSE06 were 0.12 to 2.3 eV where the measured activation energy is under 0.09, so a high one doesn't show that the real capture is slow."], "members": [{"member": "As_Si–v_C", "note": "It lies on the hexagonal site of Si and the quasi-cubic site of C. Its own record has further notes. HSE06's is over 2.5."}, {"member": "As_Si–O_C", "note": "It lies on the hexagonal site of C and the quasi-cubic site of Si. Its own record has further notes. HSE06's is 1.7 to over 2.5, by where the extension begins. HISS's rests on an extended curve. In HSE06 the range of the electron's barrier includes an extension from a point at which two orbitals seem to mix, which tends to be too high."}, {"member": "As_Si–S_C", "note": "It lies on the hexagonal site of C and the hexagonal site of Si. Its own record has further notes. HSE06's, DD-r²SCAN's and r²SCAN's rest on an extended curve."}, {"member": "As_Si–Cl_C", "note": "It lies on the hexagonal site of Si and the quasi-cubic site of C. Its own record has further notes. HSE06's is not found, as the level stops moving."}]}, {"quantity": "the classical barrier to capturing a hole, in eV, where the level is in the gap and the curves give one under 2.5", "methods_and_checks": ["DFT, in supercells of 120 to 224 sites, with the screened hybrid HSE06, r²SCAN with 1/ε∞ of exact exchange (DD-r²SCAN), the middle-range hybrid HISS and plain r²SCAN. Each has its own band edges and its own curves, along the line between the two charges' minima. A small v is a vacancy. These missed their lab check: half of 16 in HSE06 were 0.12 to 2.3 eV where the measured activation energy is under 0.09, so a high one doesn't show that the real capture is slow."], "members": [{"member": "As_Si–v_C", "note": "It lies on the hexagonal site of Si and the quasi-cubic site of C. Its own record has further notes.", "HSE06": 0.03, "DD-r²SCAN": 0.05, "r²SCAN": 0.01}, {"member": "As_Si–O_C", "note": "It lies on the hexagonal site of C and the quasi-cubic site of Si. Its own record has further notes.", "HISS": 0.09}, {"member": "As_Si–S_C", "note": "It lies on the hexagonal site of C and the hexagonal site of Si. Its own record has further notes.", "HSE06": 0.09, "r²SCAN": 0.01}, {"member": "As_Si–Cl_C", "note": "It lies on the hexagonal site of Si and the quasi-cubic site of C. Its own record has further notes.", "HSE06": 0.06, "r²SCAN": 0.0}]}]}